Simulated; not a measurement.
{"formula": "Li2BaSiO4", "space_group": "P6_3cm", "property": "spontaneous polarisation and its reversal", "method": {"name": "r²SCAN, by the Berry phase along a path from a relaxed non-polar structure, at 0 K", "program": "The DFT code, with our own scripts for that structure, the path, the branch and the barrier", "known_error": "No measurement tests this route's polarisation, but those of 22 ferroelectric phases were typically 28% from the measured ones in our tests."}, "notes": ["The polarisation by this route is the change from the reference, a non-polar structure halfway to the reversed crystal, on the one branch that the Berry phase follows over 7 points of a path from there to the crystal, which are interpolated and not relaxed. It is the charge that this route carries, and one that moves other atoms, or turns whole molecules, can give another size or the opposite sign.", "The reference was relaxed with its symmetry held, and is given with its own axes, origin and order of sites.", "The shifts of the crystal's sites run from the reference to the crystal, and are measured from the mean of the O atoms.", "The reference is the top of the path. Another route could be easier.", "The ideal field comes from the path's steepest slope of the energy against the polarisation, with the whole crystal turning over at once. Real crystals switch at far lower fields, by moving the walls between domains, if they don't break down first.", "References were sought only in the crystal's primitive cell. An antipolar order that needs a larger cell wasn't tried, and could lie far lower, even below the crystal.", "The remaining notes are on the crystal's structure and ground state.", "The gap in r²SCAN is typically 20 to 30% too narrow, by our tests."], "caution": "Some of these results are doubtful; see the notes after them.", "structure": {"cell": {"a": 8.101, "c": 10.581}, "sites": [["Li", "6c", 0.2262, 0, 0], ["Li", "6c", 0.2671, 0, 0.3615], ["Ba", "6c", 0.4265, 0, 0.6486], ["Si", "2a", 0, 0, 0.2327], ["Si", "4b", "1/3", "2/3", 0.4022], ["O", "2a", 0, 0, 0.391], ["O", "4b", "1/3", "2/3", 0.2481], ["O", "6c", 0.1926, 0, 0.1859], ["O", "12d", 0.2241, 0.4462, 0.9529]], "relaxed_in": "r²SCAN", "starting_structure": "a measured one from the Crystallography Open Database"}, "values": {"spontaneous_polarisation_μC_per_cm2": null, "switching_barrier_upper_bound_meV_per_atom": 240, "polar_well_depth_upper_bound_meV_per_atom": 240, "ideal_switching_field_upper_bound_MV_per_cm": 118, "polarisation_by_this_route_μC_per_cm2": 41.7, "its_components_along_the_axes_μC_per_cm2": {"c": -41.7}, "quanta_between_branches_μC_per_cm2": {"c": 28.2}, "shifts_along_the_polarisation_Å": {"Li1": 0.14, "Li2": 0.29, "Ba": 0.55, "Si1": -0.34, "Si2": 0.52, "O1": 0.63, "O2": -0.5, "O3": 0.16, "O4": -0.02}, "reference_band_gap_eV": 3.84, "reference_energy_above_the_crystal_meV_per_atom": 240, "reference_structure": {"space_group": "P6_3/mcm", "cell": {"a": 8.435, "c": 9.287}, "sites": [["Li", "12k", 0.2437, 0, 0.0618], ["Ba", "6g", 0.5875, 0, 0.25], ["Si", "2a", 0, 0, 0.25], ["Si", "4d", "1/3", "2/3", 0], ["O", "2b", 0, 0, 0], ["O", "4c", "1/3", "2/3", 0.25], ["O", "6g", 0.1891, 0, 0.25], ["O", "12i", 0.2231, 0.4462, 0]]}}, "ground_state": {"method": "r²SCAN", "program": "dft", "energy_above_hull_meV_per_atom": 0, "magnetic_order": "none"}, "notes_on_the_results": {"notes": ["The polarisation is given as this route's and not as the crystal's, since the route breaks covalent bonds of O and Si, and so doesn't show that a field could reverse the crystal.", "The path has a gap at every point that was calculated.", "The search went on to far references, which take a large shear, or a shift of over 1.2 Å for some atom or 0.56 Å as a root mean square. Their paths' values are printed only for comparison, since a real crystal may well not switch by so long a route.", "A far one, in space group P6_3/mmc, lies 282 meV per atom above the crystal. Its unrelaxed path's barrier is 282 meV per atom, and it carries 41.7 μC/cm²."]}, "run_times": {"this_property": ["r²SCAN relaxation, 4 runs (48 atoms, 3×3×3 k-mesh): from 7 s (2 steps) to 30 s (8 steps) on 16 vCPUs (Intel Xeon), summing to 68 s.", "r²SCAN single point, 2 runs (48 atoms): 11 s (100 k-points) and 12 s (5×5×5 k-mesh) on 16 vCPUs (Intel Xeon).", "r²SCAN single point with band energies, 3 runs (48 atoms, 3×3×3 k-mesh): from 25 s (bands at 39 k-points) to 28 s (bands at 13 k-points) on 16 vCPUs (Intel Xeon), summing to 80 s.", "r²SCAN single point with band energies (48 atoms, 3×3×3 k-mesh, bands at 3 k-points): 44 s on 4 vCPUs (Intel Xeon).", "r²SCAN single point with Berry-phase polarisation, 17 runs (48 atoms, 3×3×3 k-mesh): 27 to 54 s each on 4 vCPUs (Intel Xeon), summing to 14 min.", "Together these used 1.7 vCPU-hours."]}}